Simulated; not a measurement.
{"formula": "BaOs(PO4)2", "space_group": "C2/m", "property": "effective masses", "method": {"name": "r²SCAN without spin–orbit coupling or phonons, as the bare bands' conductivity masses, averaged over each edge's carriers at 300 K", "program": "The DFT code and BoltzTraP2 26.3.1"}, "notes": ["A carrier's mass is the harmonic mean over directions.", "The distance to the next band is the least at one k-point, among the states within 0.1 eV of the edge.", "The masses are averaged over magnetic domains.", "Spin–orbit coupling on its heavy atoms can change the masses markedly.", "The moments are held in their order, which a real crystal may have lost at 300 K. Another order, even of nearly the same energy, can halve or double a heavy mass.", "The remaining notes are on the crystal's structure and ground state.", "With spin–orbit coupling a gap in r²SCAN is usually too narrow, so it needn't be nearer the real one than the gap without.", "The magnetic orders were compared without spin–orbit coupling, which is strong on Os, and can change which is lowest.", "r²SCAN can choose the wrong magnetic order, or give one to a crystal that really has none."], "caution": "Some of these results are doubtful; see the notes after them.", "structure": {"cell": {"a": 8.129, "b": 5.242, "c": 7.807, "beta": 95.17}, "sites": [["Ba", "2a", 0, 0, 0], ["Os", "2c", 0, 0, 0.5], ["P", "4i", 0.3714, 0, 0.7026], ["O", "4i", 0.2404, 0, 0.5483], ["O", "4i", 0.3118, 0, 0.8804], ["O", "8j", 0.0188, 0.2585, 0.3122]], "relaxed_in": "r²SCAN", "starting_structure": "a calculated one, made by putting other elements into a structure from the Materials Project or the Crystallography Open Database and relaxing it with the learned potential PET-OMat"}, "values": {"electron_mass_mₑ": 9.4, "electron_masses_by_direction_mₑ": {"at 2° from a": 5.0, "along b": 12, "at 2° from the normal to the ab plane": 27}, "electron_density_of_states_mass_mₑ": 14, "effective_density_of_conduction_states_at_300_K_per_cm3": 1.3e+21, "distance_to_the_next_conduction_band_of_its_spin_eV": 0.01, "hole_mass_mₑ": 6.5, "hole_masses_by_direction_mₑ": {"along c": 4.7, "along b": 5.0, "normal to the bc plane": 22}, "hole_density_of_states_mass_mₑ": 6.4, "effective_density_of_valence_states_at_300_K_per_cm3": 4e+20, "distance_to_the_next_valence_band_of_its_spin_eV": 0.54}, "ground_state": {"method": "r²SCAN", "program": "dft", "energy_above_hull_meV_per_atom": 4, "magnetic_order": "antiferromagnetic"}, "notes_on_the_results": {"notes": ["The gap of these bands, 0.76 eV, is well under HSE06's, 2.16, so their edges may be other states than the real ones, or have other shapes.", "The magnetic cell is twice as large as the crystal's primitive cell. That folds the bands, so the next band can be the same one, brought from another wavevector.", "The remaining notes are on the crystal's structure and ground state.", "Without a U, the gap in r²SCAN of a compound with moments on an open d shell can be several times too narrow.", "By the formula's charges, its Os has four 5d electrons, and in an octahedron spin–orbit coupling usually leaves such an ion with no moment (J = 0). So the real crystal may well have no moments on Os, and no order of them. In our tests K₂OsBr₆ and Ba₂YIrO₆ kept their moments even with the coupling, though both are really non-magnetic (Warzanowski et al., doi:10.1103/PhysRevB.108.125120, 2023; and Hammerath et al., arXiv:1707.06027, 2017)."], "on_the_method": {"known_error": "We have no test on magnets or on bands as narrow as its electrons' and holes', whose masses depend strongly on the functional, and whose real carriers often hop as small polarons."}}, "run_times": {"this_property": ["r²SCAN single point with band energies, 5 runs (24 atoms, 128 k-points, spin-polarised): from 51 s (bands at 85 k-points) to 3.0 min (bands at 320 k-points) on 16 vCPUs (Intel Xeon), summing to 8.5 min.", "BoltzTraP2, band interpolation and Boltzmann transport (24 atoms, 6 bands, 536 irreducible k-points): 6 s on 4 vCPUs (AMD EPYC).", "Together these used 2.3 vCPU-hours."]}}